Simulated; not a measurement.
{"formula": "RhPt3B2", "space_group": "C2/m", "property": "electric field gradients and quadrupole couplings", "method": {"name": "r²SCAN", "program": "dft", "known_error": "These runs use's own PAW data, which differ from the ground state's."}, "notes": ["The gradients are for atoms at rest. Vzz is the tensor's principal value of largest size. A coupling is the size of eQVzz/h, for the isotope's tabulated quadrupole moment Q (Stone, IAEA, INDC(NDS)-0833, 2021). A site's number counts its element's sites in the structure's order.", "Spin–orbit coupling is left out, which can move the gradients at and beside Pt. In our tests it moved some heavy elements' by next to nothing, and Bi's in Bi₂Se₃ by over half."], "caution": "Some of these results are doubtful; see the notes after them.", "values": {"sites": {"Rh": {"Vzz_1e21_V_per_m2": -9.05, "asymmetry": 0.24}, "Pt1": {"Vzz_1e21_V_per_m2": -17.5, "asymmetry": 0.02, "Vzz_axis": "along c"}, "Pt2": {"Vzz_1e21_V_per_m2": -16.8, "asymmetry": 0.29, "Vzz_axis": "at 73° to its shortest bond (to B)"}, "Pt3": {"Vzz_1e21_V_per_m2": -14.1, "asymmetry": 0.12, "Vzz_axis": "at 51° to its shortest bond (to B)"}, "B1": {"Vzz_1e21_V_per_m2": 0.77, "asymmetry": 0.39, "isotope": "11B", "quadrupole_coupling_size_MHz": 0.752, "highest_NQR_line_MHz": 0.385}, "B2": {"Vzz_1e21_V_per_m2": 0.84, "asymmetry": 0.3, "isotope": "11B", "quadrupole_coupling_size_MHz": 0.824, "highest_NQR_line_MHz": 0.418}}}, "structure": {"cell": {"a": 12.514, "b": 3.336, "c": 8.115, "beta": 115.38}, "sites": [["Rh", "4i", 0.0672, 0, 0.1869], ["Pt", "4i", 0.183, 0, 0.5581], ["Pt", "4i", 0.3049, 0, 0.9275], ["Pt", "4i", 0.4389, 0, 0.3066], ["B", "4i", 0.1136, 0, 0.9], ["B", "4i", 0.3735, 0, 0.6372]], "relaxed_in": "r²SCAN", "starting_structure": "a calculated one from the Alexandria database"}, "ground_state": {"method": "r²SCAN", "program": "dft", "energy_above_hull_meV_per_atom": 31, "magnetic_order": "none"}, "notes_on_the_results": {"notes": ["By Löwdin's projections in the DFT code, Pt1's d orbitals hold 8.86 electrons, and dxy + dx²−y² − (dxz + dyz)/2 − dz² is −0.05, with z along the axis of Vzz; Pt2's d orbitals hold 8.85 electrons, and dxy + dx²−y² − (dxz + dyz)/2 − dz² is −0.09, with z along the axis of Vzz; Pt3's d orbitals hold 8.88 electrons, and dxy + dx²−y² − (dxz + dyz)/2 − dz² is −0.02, with z along the axis of Vzz. These counts move charge from anions to cations, so they compare only between sites with like neighbours, and to about 0.03 electron. A positive imbalance makes Vzz more positive, but uneven p orbitals, which aren't counted, often outweigh it.", "The gradient at Pt1, Pt2 and Pt3 is what is left of large parts that cancel.", "At Rh, B1 and B2, a coarser mesh of k-points may change the gradient by up to a quarter, or by 0.04 × 10²¹ V/m² where it is small.", "We haven't compared a gradient at Pt1, Pt2 and Pt3 with measurement, so the known error doesn't cover it.", "The remaining notes are on the crystal's structure and ground state.", "Started from a learned potential's guess instead, DFT relaxes the crystal into another form, with space group C2/m and 12.93 Å³ per atom, which is 16 meV per atom lower, and which the energy above the hull doesn't count.", "Another structure of this formula, one from OQMD in space group Pm, lies 7 meV per atom below the crystal."]}, "run_times": {"this_property": ["r²SCAN single point with electric field gradients (12 atoms, 1,323 k-points): 93 s on 4 vCPUs (Intel Xeon).", "r²SCAN single point with electric field gradients on a coarser k-mesh as a check (12 atoms, 648 k-points): 55 s on 4 vCPUs (Intel Xeon).", "r²SCAN single point (12 atoms, 648 k-points): 13 s on 16 vCPUs (AMD EPYC).", "Together these used 13 vCPU-minutes."]}}